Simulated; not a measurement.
{"material": "amorphous SiO₂/largely crystalline HfO₂ with an oxide layer of 75% Ac and 25% Eu", "family": "dipole layers between amorphous silica and largely crystalline hafnia", "design": {"dopant": "Eu", "codopant": "Ac", "share": 75}, "added_cations_1e14_per_cm2": {"Ac": 5.44, "Eu": 1.81}, "method": "Learned potentials made this structure. NEP89 quenched the two films, and PET-MAD relaxed them, and then, with every mass set to 25 u, melted the middle of the stack at 5000 K, held it at 3200 K for 4.5 ps, cooled it to 1400 K in 9 ps and then to 100 K, and relaxed it. r²SCAN in VASP at 420 eV (PAW, Γ point, dipole correction) then relaxed it for up to 12 steps, towards 0.12 eV/Å. Atoms tagged 0 stayed where the potentials put them, and those tagged 2 moved as one body. A threshold shift is the vacuum step of a blank, which is the same stack with a layer of HfO₂, less this stack's. The learned potential is poor for open 4f shells, so it melted Y in place of Eu, and only the DFT relaxation tells the two apart. There Eu is trivalent, with its 4f electrons held in the core, so their levels are left out of the gap. Our DFT code has no PAW file of Eu, Gd or Yb with 4f in the core, so VASP calculated these cells. The undoped ones are our DFT code's.", "check_against_measurements": "This method missed its check: for six elements, differences between mean shifts were 0.32 V off, where 0.25 was allowed and predicting no change gives 0.44. That supports a large change's direction, and not its size. The other quantities are unchecked. No measured shift was compared for Ac. No measured shift was compared for Eu.", "limits": "There is no silicon channel, gate metal or fixed charge, and the layer was put at the interface by hand. The potentials have no explicit long-range electrostatics. PET-MAD's energies favour large dipoles more than r²SCAN's do, so it probably exaggerates differences between layers. The slab's free faces can set its gap. The melt's height is fixed by an assumed volume for each oxide, which the added thickness mostly repeats.", "note": "This is one small glass. Its step scatters from glass to glass by 0.6 to 1.2 V, depending on the layer, so only the mean of many is a prediction. A state's shares are of its weight inside VASP's PAW spheres, and another division would give other shares.", "zero_of_the_shifts": "The blank only adds HfO₂ to HfO₂, which should shift nothing, yet its vacuum step lies 0.26 ± 0.05 V from that of the stack with no layer, for an unknown cause. So the zero of these shifts is unsure by about that much, and those from the blank were mostly more negative than the measured ones.", "threshold_shift_of_all_cells_V": {"mean": -0.591, "standard_error": 0.068, "cells": 127, "mean_from_the_stack_with_no_layer": -0.326}, "r2SCAN": {"vacuum_step_hafnia_less_silica_eV": -2.158, "slab_gap_eV": 3.069, "highest_filled_state_shares": {"O": 0.92, "Si": 0.0, "Hf": 0.06, "Ac": 0.02, "Eu": 0.0}, "lowest_empty_state_shares": {"O": 0.15, "Si": 0.0, "Hf": 0.84, "Ac": 0.01, "Eu": 0.0}, "threshold_shift_V": 1.013, "largest_force_left_eV_per_angstrom": 0.088, "dopants": {"Ac": {"effective_coordination_number": 6.2, "oxygen_bond_angstrom": 2.574, "share_of_its_oxygens_on_Si": 0.38, "share_of_its_oxygens_on_Hf": 0.69}, "Eu": {"effective_coordination_number": 5.11, "oxygen_bond_angstrom": 2.291, "share_of_its_oxygens_on_Si": 0.55, "share_of_its_oxygens_on_Hf": 0.45}}, "Si_O_Si_bridges": 42, "oxygens_on_one_Si": 12, "O_O_bonds": 0}, "structure_from_the_learned_potentials": {"cell_angstrom": [10.5, 10.5, 30.0], "elements": "O O O O O O O O O Si O O Si Si O Si Si Si O O O O O O O Si O O O O O Si O O O O O O O O O O Si Si Si O Si O O O Si O O O Si Si O O Si Si Si O Si O Si Si O O Si O Si Si O Hf O O Hf Hf Hf O O Hf Hf O O O O Hf O O O O Hf Hf Hf Hf Hf O O O O Hf Hf O O O Hf O Hf O O O Hf Hf O O Hf O O Hf O Hf O O O Hf Hf O O O O O O Hf O O O O O O O O O O O O O O Ac Eu O O O Ac O Ac Ac Ac Ac Eu O O O O", "tags": "01101110110101000101001000100111001000011100110111111101000100000100111121112212122111121122111111222112222212221121222222121221111122122212111111111111111111111111", "positions_angstrom": [[2.528, 2.356, 7.935], [0.139, 8.36, 10.238], [8.788, 10.175, 10.948], [9.384, 2.866, 5.662], [2.44, 7.255, 11.197], [2.571, 4.575, 11.164], [0.177, 8.784, 14.672], [5.701, 1.542, 8.32], [4.173, 1.256, 10.284], [1.77, 8.186, 10.007], [9.777, 0.232, 5.932], [8.011, 4.127, 11.87], [1.121, 2.605, 8.709], [0.463, 10.384, 14.384], [4.651, 5.591, 5.392], [5.046, 5.304, 8.546], [5.757, 1.38, 6.707], [9.157, 9.022, 9.854], [10.267, 6.33, 7.747], [9.678, 6.817, 16.401], [6.161, 8.542, 8.049], [0.676, 4.146, 8.552], [7.903, 9.545, 13.442], [8.3, 8.687, 6.38], [2.06, 7.514, 8.533], [2.782, 2.344, 6.316], [5.306, 0.15, 18.636], [6.246, 7.569, 5.607], [6.214, 5.723, 7.514], [0.007, 3.911, 16.139], [1.946, 5.978, 13.404], [9.35, 4.994, 11.608], [2.756, 3.814, 5.628], [6.211, 10.37, 6.233], [6.445, 2.224, 10.854], [10.495, 1.789, 7.867], [9.468, 9.701, 8.386], [2.093, 6.323, 6.223], [4.251, 1.66, 6.094], [5.277, 9.154, 10.371], [2.626, 9.569, 10.089], [7.786, 8.06, 9.929], [6.706, 8.83, 6.553], [8.045, 3.649, 6.248], [2.841, 5.906, 12.056], [3.921, 10.168, 12.34], [3.29, 5.213, 6.211], [10.233, 0.293, 12.988], [1.315, 2.346, 10.302], [5.292, 6.592, 9.606], [4.02, 10.173, 10.747], [5.192, 3.902, 9.417], [8.012, 1.592, 12.727], [6.735, 7.56, 20.446], [1.117, 7.121, 7.262], [7.12, 2.841, 12.184], [1.428, 1.684, 5.667], [7.371, 4.934, 5.42], [9.78, 4.975, 8.514], [1.549, 3.333, 11.585], [6.162, 5.963, 5.909], [6.855, 2.518, 6.272], [9.676, 9.382, 6.815], [8.59, 4.231, 7.688], [10.389, 1.69, 6.236], [6.145, 8.035, 9.556], [3.717, 4.89, 7.741], [0.492, 8.458, 6.57], [8.708, 0.15, 12.489], [9.34, 5.315, 10.014], [5.321, 2.287, 9.693], [6.929, 9.768, 14.864], [3.49, 9.137, 24.608], [5.358, 5.13, 14.223], [6.98, 4.922, 20.778], [9.136, 5.394, 18.625], [1.741, 2.736, 24.178], [1.742, 7.985, 24.175], [0.361, 5.454, 17.363], [6.993, 6.696, 24.544], [7.685, 8.658, 15.807], [3.49, 5.321, 23.077], [5.241, 7.984, 24.176], [0.251, 8.058, 20.606], [9.94, 2.803, 20.181], [3.932, 3.884, 14.839], [8.66, 8.512, 18.801], [10.495, 0.071, 23.077], [3.743, 0.952, 16.331], [4.804, 6.418, 15.788], [10.489, 3.886, 24.601], [5.24, 9.451, 22.788], [1.58, 6.443, 20.278], [5.386, 0.916, 20.349], [4.818, 7.041, 20.262], [1.727, 9.528, 20.48], [5.887, 3.928, 19.348], [3.02, 7.986, 20.614], [10.492, 6.697, 24.544], [3.492, 1.446, 24.55], [1.742, 4.2, 22.786], [8.797, 1.157, 20.135], [3.718, 10.04, 17.581], [8.743, 9.455, 22.784], [1.743, 1.474, 22.596], [8.744, 6.726, 22.59], [8.741, 2.734, 24.171], [10.492, 9.138, 24.602], [8.919, 4.473, 20.295], [6.988, 3.885, 24.597], [5.238, 1.472, 22.59], [6.992, 1.445, 24.541], [8.475, 8.399, 20.678], [3.469, 6.78, 17.219], [5.241, 6.723, 22.592], [10.448, 0.104, 20.916], [5.239, 2.735, 24.171], [8.74, 4.203, 22.783], [8.747, 1.475, 22.588], [10.491, 5.32, 23.076], [1.744, 6.722, 22.592], [6.991, 0.069, 23.075], [1.446, 4.693, 19.025], [3.491, 3.888, 24.603], [1.55, 7.15, 18.363], [6.99, 5.32, 23.076], [3.491, 0.07, 23.081], [10.491, 5.37, 21.058], [4.534, 8.076, 18.485], [9.365, 6.296, 12.513], [3.375, 5.419, 20.934], [4.409, 2.629, 19.786], [1.744, 9.449, 22.784], [8.742, 7.987, 24.172], [7.292, 10.292, 20.9], [3.491, 6.695, 24.548], [10.492, 1.446, 24.547], [5.239, 4.202, 22.781], [7.035, 0.801, 15.343], [6.992, 9.136, 24.601], [7.047, 2.281, 20.105], [3.437, 0.236, 20.96], [7.212, 5.772, 14.874], [5.381, 9.423, 14.583], [2.122, 2.705, 12.95], [2.051, 0.035, 14.291], [9.047, 0.869, 18.247], [2.078, 5.647, 16.283], [2.082, 2.96, 20.416], [1.751, 4.205, 14.645], [0.115, 4.016, 11.992], [1.946, 10.2, 18.624], [4.901, 5.63, 18.744], [3.237, 8.442, 13.939], [6.95, 3.886, 17.751], [8.54, 2.295, 16.387], [4.207, 1.481, 14.112], [10.34, 9.187, 17.241], [7.209, 6.602, 17.196], [8.957, 7.347, 14.29], [10.263, 0.663, 15.64], [2.986, 8.53, 16.379], [6.044, 3.296, 13.317], [4.374, 6.082, 12.689]]}, "structure_after_r2SCAN": {"cell_angstrom": [10.5, 10.5, 30.0], "elements": "O O O O O O O O O Si O O Si Si O Si Si Si O O O O O O O Si O O O O O Si O O O O O O O O O O Si Si Si O Si O O O Si O O O Si Si O O Si Si Si O Si O Si Si O O Si O Si Si O Hf O O Hf Hf Hf O O Hf Hf O O O O Hf O O O O Hf Hf Hf Hf Hf O O O O Hf Hf O O O Hf O Hf O O O Hf Hf O O Hf O O Hf O Hf O O O Hf Hf O O O O O O Hf O O O O O O O O O O O O O O Ac Eu O O O Ac O Ac Ac Ac Ac Eu O O O O", "tags": "01101110110101000101001000100111001000011100110111111101000100000100111121112212122111121122111111222112222212221121222222121221111122122212111111111111111111111111", "positions_angstrom": [[2.528, 2.356, 7.935], [0.107, 8.367, 10.233], [8.682, 10.18, 10.908], [9.384, 2.866, 5.662], [2.362, 7.21, 11.171], [2.48, 4.509, 11.076], [-0.03, 8.721, 14.675], [5.701, 1.542, 8.32], [4.144, 1.238, 10.256], [1.735, 8.181, 9.997], [9.777, 0.232, 5.932], [7.981, 4.082, 11.884], [1.121, 2.605, 8.709], [0.298, 10.309, 14.377], [4.651, 5.591, 5.392], [5.046, 5.304, 8.546], [5.757, 1.38, 6.707], [9.125, 9.023, 9.846], [10.267, 6.33, 7.747], [9.363, 6.748, 16.319], [6.161, 8.542, 8.049], [0.676, 4.146, 8.552], [7.681, 9.529, 13.366], [8.3, 8.687, 6.38], [2.06, 7.514, 8.533], [2.782, 2.344, 6.316], [4.843, -0.052, 18.61], [6.246, 7.569, 5.607], [6.214, 5.723, 7.514], [-0.342, 3.839, 16.018], [1.856, 5.88, 13.338], [9.338, 4.905, 11.604], [2.756, 3.814, 5.628], [6.211, 10.37, 6.233], [6.414, 2.209, 10.846], [10.495, 1.789, 7.867], [9.468, 9.701, 8.386], [2.093, 6.323, 6.223], [4.251, 1.66, 6.094], [5.263, 9.162, 10.36], [2.601, 9.553, 10.069], [7.773, 8.033, 9.919], [6.706, 8.83, 6.553], [8.045, 3.649, 6.248], [2.748, 5.827, 11.988], [3.858, 10.138, 12.325], [3.29, 5.213, 6.211], [10.087, 0.194, 12.965], [1.259, 2.255, 10.273], [5.283, 6.593, 9.598], [3.987, 10.16, 10.74], [5.185, 3.894, 9.406], [7.94, 1.585, 12.747], [6.208, 7.466, 20.412], [1.117, 7.121, 7.262], [7.043, 2.827, 12.193], [1.428, 1.684, 5.667], [7.371, 4.934, 5.42], [9.78, 4.975, 8.514], [1.516, 3.238, 11.542], [6.162, 5.963, 5.909], [6.855, 2.518, 6.272], [9.676, 9.382, 6.815], [8.59, 4.231, 7.688], [10.389, 1.69, 6.236], [6.13, 8.037, 9.558], [3.717, 4.89, 7.741], [0.492, 8.458, 6.57], [8.567, 0.12, 12.461], [9.333, 5.255, 10.018], [5.292, 2.276, 9.688], [6.696, 9.726, 14.786], [2.948, 9.045, 24.454], [5.142, 5.057, 14.184], [6.464, 4.818, 20.62], [8.711, 5.263, 18.429], [1.199, 2.644, 24.024], [1.199, 7.893, 24.021], [-0.01, 5.365, 17.246], [6.45, 6.604, 24.39], [7.506, 8.711, 15.779], [2.948, 5.229, 22.923], [4.699, 7.892, 24.022], [-0.249, 7.971, 20.418], [9.372, 2.716, 20.054], [3.757, 3.808, 14.812], [8.096, 8.32, 18.684], [9.952, -0.021, 22.923], [3.377, 0.883, 16.391], [4.482, 6.357, 15.7], [9.946, 3.795, 24.447], [4.698, 9.359, 22.634], [1.081, 6.301, 20.161], [4.858, 0.858, 20.228], [4.302, 6.92, 20.147], [1.213, 9.389, 20.364], [5.387, 3.812, 19.173], [2.52, 7.896, 20.521], [9.95, 6.605, 24.39], [2.95, 1.355, 24.396], [1.199, 4.108, 22.632], [8.255, 1.067, 20.013], [3.258, 9.903, 17.528], [8.201, 9.363, 22.63], [1.201, 1.382, 22.442], [8.202, 6.634, 22.436], [8.199, 2.642, 24.017], [9.95, 9.046, 24.448], [8.4, 4.405, 20.098], [6.446, 3.793, 24.443], [4.696, 1.38, 22.436], [6.45, 1.353, 24.387], [7.926, 8.304, 20.553], [3.126, 6.649, 17.112], [4.699, 6.631, 22.438], [9.93, 0.031, 20.794], [4.697, 2.643, 24.017], [8.198, 4.112, 22.629], [8.204, 1.383, 22.434], [9.948, 5.228, 22.922], [1.201, 6.63, 22.438], [6.449, -0.023, 22.921], [0.904, 4.555, 18.97], [2.949, 3.796, 24.45], [1.152, 7.0, 18.272], [6.448, 5.228, 22.922], [2.949, -0.022, 22.927], [9.914, 5.326, 20.922], [4.09, 7.958, 18.425], [9.401, 6.207, 12.495], [2.874, 5.35, 20.815], [3.887, 2.515, 19.588], [1.202, 9.357, 22.63], [8.2, 7.895, 24.018], [6.779, 10.196, 20.789], [2.949, 6.603, 24.394], [9.949, 1.354, 24.394], [4.696, 4.11, 22.627], [6.683, 0.787, 15.18], [6.449, 9.044, 24.447], [6.504, 2.166, 19.98], [2.903, 0.162, 20.849], [6.949, 5.774, 14.799], [5.178, 9.26, 14.575], [2.125, 2.591, 12.866], [1.882, -0.042, 14.239], [8.584, 0.745, 18.161], [1.777, 5.447, 16.279], [1.493, 2.648, 20.148], [1.508, 4.063, 14.558], [0.081, 3.897, 12.003], [1.481, 10.127, 18.548], [4.402, 5.514, 18.621], [3.035, 8.345, 13.865], [6.533, 3.802, 17.657], [8.241, 2.255, 16.25], [4.085, 1.388, 14.162], [9.892, 9.106, 17.178], [6.831, 6.615, 17.122], [8.719, 7.292, 14.2], [10.054, 0.615, 15.595], [2.632, 8.408, 16.3], [5.947, 3.288, 13.298], [4.278, 5.977, 12.599]]}, "run_times": ["melt and quench of 2 cells with the learned potential PET-MAD, 64 runs (164 atoms): 3,180 to 7,196 s each on 4 vCPUs (AMD EPYC).", "r²SCAN relaxation in VASP, 128 runs (164 atoms): 1,221 to 12,076 s each on 16 vCPUs (AMD EPYC, Intel Xeon).", "HSE06 single point in VASP, 4 runs (164 atoms): 1,514 to 2,201 s each on 16 vCPUs (AMD EPYC)."]}